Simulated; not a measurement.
{"series": "A film of wurtzite Al₀.₇₅Sc₀.₂₅N (0001), 8 cation planes thick, at the polar bulk's lattice, between two like electrodes", "what_changes": "both electrodes", "about": "These values are gathered from the members' own records, and the series may have further members that aren't given here. A pair of members is compared in the methods that have both. The methods disagree on it if two put it in opposite orders, each by more than any stated margin, and it's otherwise too close to tell if one is within that margin. Signs are counted likewise. A percentage is null where the mean size is within the margin. Agreement between methods doesn't show that they're right.", "quantities": [{"quantity": "the electron barrier at the top electrode, with the polarisation pointing towards it, with HSE06's band edges, in eV", "methods_and_checks": ["Each is a shorted, periodic stack at 0 K, relaxed in r²SCAN+rVV10 in VASP from one domain, with interfaces that the learned potential PET-MAD proposed. The other methods are single points on that structure. The electrodes are strained onto the film, by amounts and in cells that can differ between members. An alloy is one ordered arrangement. A stack with an electrode of pure Fe, Co or Ni has collinear spin, and any other has no spin, even if it's magnetic. A barrier is the distance from the Fermi level to the film's band edge, extrapolated to its outermost cations along the straight line of the electrostatic potential at its middle's atoms, whose slope is the field. In a polar (001) fluorite that line is fitted with a tail from each face, which falls to 31% a plane, so its field is the one that the middle would have without the faces' distortions. The values with HSE06's edges are r²SCAN+rVV10's, moved by HSE06's shift of the edge in the film's bulk, so for one bulk their changes are r²SCAN+rVV10's own. These ideal interfaces miss our marks against measured ones, which are rough, oxidised and full of defects. Our 52 barriers with HSE06's edges are a mean of 0.6 eV (28%) off, counting three that we couldn't calculate as wholly wrong, and their changes between electrodes 0.47 eV (94%), with 71% of signs right. In GaN the Fermi level always came out too near the valence band, by up to 1.2 eV. In our own tests, HSE06 in the whole stack differed from its edges alone by a mean of 0.15 eV, and by up to 0.7 (25%). An electrode twice as thick moved two stacks' barriers by up to 0.07 eV (3%), and Quantum ESPRESSO matched VASP's PBEsol barriers to a mean of 0.01 eV (under 1%). Faces of nearly the same energy can have very different barriers, and the search can miss a lower one. Between HfO₂, Hf₀.₅Zr₀.₅O₂ and ZrO₂ on one electrode, beyond the usual shift between those films, 30% of the barriers differed by over 0.25 eV (14% of their mean), and the worst by 2.5 eV, which can reverse the change on switching. So such a difference may come from the face that was found, and not from the film or electrode."], "members": [{"member": "B-ended TiB₂(0001)", "note": "Its cell has 36 Å², with an electrode strained by up to 7%.", "HSE06's edges on r²SCAN+rVV10's line-up": 3.0}, {"member": "B-ended ZrB₂(0001)", "note": "Its cell has 36 Å², with an electrode strained by up to 2%.", "HSE06's edges on r²SCAN+rVV10's line-up": 3.22}, {"member": "C-ended TaC(111)", "note": "Its cell has 36 Å², with an electrode strained by up to 3%.", "HSE06's edges on r²SCAN+rVV10's line-up": 3.21}, {"member": "Co(0001)", "note": "Its cell has 36 Å², with an electrode strained by up to 2%. It has doubts on a distorted electrode.", "HSE06's edges on r²SCAN+rVV10's line-up": 2.66}, {"member": "Cr(111)", "note": "Its cell has 36 Å², with an electrode strained by up to 7%. It has doubts on a distorted electrode.", "HSE06's edges on r²SCAN+rVV10's line-up": 2.06}, {"member": "Cu(111)", "note": "Its cell has 36 Å², with an electrode strained by up to 4%.", "HSE06's edges on r²SCAN+rVV10's line-up": 2.53}, {"member": "Hf(0001)", "note": "Its cell has 36 Å², with an electrode strained by up to 1%. ", "HSE06's edges on r²SCAN+rVV10's line-up": 2.17}, {"member": "Mo(110)", "note": "Its cell has 72 Å², with an electrode strained by up to 6%.", "HSE06's edges on r²SCAN+rVV10's line-up": 2.58}, {"member": "N-ended TaN(111)", "note": "Its cell has 36 Å², with an electrode strained by up to 4%. It has doubts on a distorted electrode.", "HSE06's edges on r²SCAN+rVV10's line-up": 2.54}, {"member": "N-ended ZrN(111)", "note": "Its cell has 36 Å², with an electrode strained by up to 1%. The film is reconstructed at the face that the polarisation points away from, which can move a barrier by several tenths of an eV. It has doubts on a distorted electrode. ", "HSE06's edges on r²SCAN+rVV10's line-up": 2.71}, {"member": "Ni(111)", "note": "Its cell has 36 Å², with an electrode strained by up to 1%.", "HSE06's edges on r²SCAN+rVV10's line-up": 2.69}, {"member": "Si-ended CoSi₂(111)", "note": "Its cell has 36 Å², with an electrode strained by up to 1%. It has doubts on a distorted electrode.", "HSE06's edges on r²SCAN+rVV10's line-up": 2.25}, {"member": "Si-ended NiSi₂(111)", "note": "Its cell has 36 Å², with an electrode strained by up to 2%. It has doubts on the k-mesh.", "HSE06's edges on r²SCAN+rVV10's line-up": 2.44}, {"member": "Ta-ended TaC(111)", "note": "Its cell has 36 Å², with an electrode strained by up to 3%.", "HSE06's edges on r²SCAN+rVV10's line-up": 1.07}, {"member": "Ta-ended TaN(111)", "note": "Its cell has 36 Å², with an electrode strained by up to 4%. It has doubts on a distorted electrode.", "HSE06's edges on r²SCAN+rVV10's line-up": 2.03}, {"member": "Ti-ended TiB₂(0001)", "note": "Its cell has 36 Å², with an electrode strained by up to 7%.", "HSE06's edges on r²SCAN+rVV10's line-up": 1.99}, {"member": "V(110)", "note": "Its cell has 72 Å², with an electrode strained by up to 5%. ", "HSE06's edges on r²SCAN+rVV10's line-up": 2.08}, {"member": "W(110)", "note": "Its cell has 72 Å², with an electrode strained by up to 7%.", "HSE06's edges on r²SCAN+rVV10's line-up": 2.63}, {"member": "Zr(0001)", "note": "Its cell has 36 Å², with an electrode strained by up to 1%. ", "HSE06's edges on r²SCAN+rVV10's line-up": 2.11}, {"member": "Zr-ended ZrB₂(0001)", "note": "Its cell has 36 Å², with an electrode strained by up to 2%. ", "HSE06's edges on r²SCAN+rVV10's line-up": 2.32}, {"member": "Zr-ended ZrN(111)", "note": "Its cell has 36 Å², with an electrode strained by up to 1%. It has doubts on carriers that may spill into the film in r²SCAN+rVV10.", "HSE06's edges on r²SCAN+rVV10's line-up": 1.8}]}, {"quantity": "the electron barrier at the top electrode, with the polarisation pointing towards it, in eV", "methods_and_checks": ["Each is a shorted, periodic stack at 0 K, relaxed in r²SCAN+rVV10 in VASP from one domain, with interfaces that the learned potential PET-MAD proposed. The other methods are single points on that structure. The electrodes are strained onto the film, by amounts and in cells that can differ between members. An alloy is one ordered arrangement. A stack with an electrode of pure Fe, Co or Ni has collinear spin, and any other has no spin, even if it's magnetic. A barrier is the distance from the Fermi level to the film's band edge, extrapolated to its outermost cations along the straight line of the electrostatic potential at its middle's atoms, whose slope is the field. In a polar (001) fluorite that line is fitted with a tail from each face, which falls to 31% a plane, so its field is the one that the middle would have without the faces' distortions. These ideal interfaces miss our marks against measured ones, which are rough, oxidised and full of defects. Our 52 barriers with HSE06's edges are a mean of 0.6 eV (28%) off, counting three that we couldn't calculate as wholly wrong, and their changes between electrodes 0.47 eV (94%), with 71% of signs right. In GaN the Fermi level always came out too near the valence band, by up to 1.2 eV. In our own tests, HSE06 in the whole stack differed from its edges alone by a mean of 0.15 eV, and by up to 0.7 (25%). An electrode twice as thick moved two stacks' barriers by up to 0.07 eV (3%), and Quantum ESPRESSO matched VASP's PBEsol barriers to a mean of 0.01 eV (under 1%). Faces of nearly the same energy can have very different barriers, and the search can miss a lower one. Between HfO₂, Hf₀.₅Zr₀.₅O₂ and ZrO₂ on one electrode, beyond the usual shift between those films, 30% of the barriers differed by over 0.25 eV (14% of their mean), and the worst by 2.5 eV, which can reverse the change on switching. So such a difference may come from the face that was found, and not from the film or electrode."], "members": [{"member": "B-ended TiB₂(0001)", "note": "Its cell has 36 Å², with an electrode strained by up to 7%.", "r²SCAN+rVV10": 2.66, "PBEsol": 2.34, "LDA": 2.28, "RPBE": 2.47, "TASK": 3.09}, {"member": "B-ended ZrB₂(0001)", "note": "Its cell has 36 Å², with an electrode strained by up to 2%.", "r²SCAN+rVV10": 2.89, "PBEsol": 2.55, "LDA": 2.48, "RPBE": 2.68, "TASK": 3.35}, {"member": "C-ended TaC(111)", "note": "Its cell has 36 Å², with an electrode strained by up to 3%.", "r²SCAN+rVV10": 2.87, "PBEsol": 2.47, "LDA": 2.41, "RPBE": 2.6, "TASK": 3.37}, {"member": "Co(0001)", "note": "Its cell has 36 Å², with an electrode strained by up to 2%. It has doubts on a distorted electrode.", "r²SCAN+rVV10": 2.33, "PBEsol": 1.95, "LDA": 1.9, "RPBE": 2.06}, {"member": "Cr(111)", "note": "Its cell has 36 Å², with an electrode strained by up to 7%. It has doubts on a distorted electrode.", "r²SCAN+rVV10": 1.73, "PBEsol": 1.42, "LDA": 1.37, "RPBE": 1.53}, {"member": "Cu(111)", "note": "Its cell has 36 Å², with an electrode strained by up to 4%.", "r²SCAN+rVV10": 2.2, "PBEsol": 1.86, "LDA": 1.8, "RPBE": 1.97}, {"member": "Hf(0001)", "note": "Its cell has 36 Å², with an electrode strained by up to 1%. ", "r²SCAN+rVV10": 1.84, "PBEsol": 1.51, "LDA": 1.44, "RPBE": 1.64}, {"member": "Mo(110)", "note": "Its cell has 72 Å², with an electrode strained by up to 6%.", "r²SCAN+rVV10": 2.25, "PBEsol": 1.92, "LDA": 1.85, "RPBE": 2.03, "TASK": 2.62}, {"member": "N-ended TaN(111)", "note": "Its cell has 36 Å², with an electrode strained by up to 4%. It has doubts on a distorted electrode.", "r²SCAN+rVV10": 2.21, "PBEsol": 1.94, "LDA": 1.92, "RPBE": 2.02, "TASK": 2.58}, {"member": "N-ended ZrN(111)", "note": "Its cell has 36 Å², with an electrode strained by up to 1%. The film is reconstructed at the face that the polarisation points away from, which can move a barrier by several tenths of an eV. It has doubts on a distorted electrode. ", "r²SCAN+rVV10": 2.37, "PBEsol": 2.14, "LDA": 2.11, "RPBE": 2.21, "TASK": 2.69}, {"member": "Ni(111)", "note": "Its cell has 36 Å², with an electrode strained by up to 1%.", "r²SCAN+rVV10": 2.35, "PBEsol": 2.04, "LDA": 1.99, "RPBE": 2.14}, {"member": "Si-ended CoSi₂(111)", "note": "Its cell has 36 Å², with an electrode strained by up to 1%. It has doubts on a distorted electrode.", "r²SCAN+rVV10": 1.92, "PBEsol": 1.58, "LDA": 1.51, "RPBE": 1.72}, {"member": "Si-ended NiSi₂(111)", "note": "Its cell has 36 Å², with an electrode strained by up to 2%. It has doubts on the k-mesh.", "r²SCAN+rVV10": 2.1, "PBEsol": 1.72, "LDA": 1.64, "RPBE": 1.87}, {"member": "Ta-ended TaC(111)", "note": "Its cell has 36 Å², with an electrode strained by up to 3%.", "r²SCAN+rVV10": 0.73, "PBEsol": 0.56, "LDA": 0.52, "RPBE": 0.65, "TASK": 0.96}, {"member": "Ta-ended TaN(111)", "note": "Its cell has 36 Å², with an electrode strained by up to 4%. It has doubts on a distorted electrode.", "r²SCAN+rVV10": 1.7, "PBEsol": 1.42, "LDA": 1.37, "RPBE": 1.53, "TASK": 2.02}, {"member": "Ti-ended TiB₂(0001)", "note": "Its cell has 36 Å², with an electrode strained by up to 7%.", "r²SCAN+rVV10": 1.65, "PBEsol": 1.38, "LDA": 1.32, "RPBE": 1.49, "TASK": 1.97}, {"member": "V(110)", "note": "Its cell has 72 Å², with an electrode strained by up to 5%. ", "r²SCAN+rVV10": 1.74, "PBEsol": 1.44, "LDA": 1.38, "RPBE": 1.57}, {"member": "W(110)", "note": "Its cell has 72 Å², with an electrode strained by up to 7%.", "r²SCAN+rVV10": 2.3, "PBEsol": 1.97, "LDA": 1.9, "RPBE": 2.09, "TASK": 2.68}, {"member": "Zr(0001)", "note": "Its cell has 36 Å², with an electrode strained by up to 1%. ", "r²SCAN+rVV10": 1.78, "PBEsol": 1.47, "LDA": 1.4, "RPBE": 1.58, "TASK": 2.11}, {"member": "Zr-ended ZrB₂(0001)", "note": "Its cell has 36 Å², with an electrode strained by up to 2%. ", "r²SCAN+rVV10": 1.98, "PBEsol": 1.68, "LDA": 1.61, "RPBE": 1.79, "TASK": 2.34}, {"member": "Zr-ended ZrN(111)", "note": "Its cell has 36 Å², with an electrode strained by up to 1%. It has doubts on carriers that may spill into the film in r²SCAN+rVV10.", "r²SCAN+rVV10": 1.47, "PBEsol": 1.21, "LDA": 1.16, "RPBE": 1.32, "TASK": 1.77}]}, {"quantity": "the electron barrier at the top electrode, with the polarisation pointing away from it, with HSE06's band edges, in eV", "methods_and_checks": ["Each is a shorted, periodic stack at 0 K, relaxed in r²SCAN+rVV10 in VASP from one domain, with interfaces that the learned potential PET-MAD proposed. The other methods are single points on that structure. The electrodes are strained onto the film, by amounts and in cells that can differ between members. An alloy is one ordered arrangement. A stack with an electrode of pure Fe, Co or Ni has collinear spin, and any other has no spin, even if it's magnetic. A barrier is the distance from the Fermi level to the film's band edge, extrapolated to its outermost cations along the straight line of the electrostatic potential at its middle's atoms, whose slope is the field. In a polar (001) fluorite that line is fitted with a tail from each face, which falls to 31% a plane, so its field is the one that the middle would have without the faces' distortions. The values with HSE06's edges are r²SCAN+rVV10's, moved by HSE06's shift of the edge in the film's bulk, so for one bulk their changes are r²SCAN+rVV10's own. These ideal interfaces miss our marks against measured ones, which are rough, oxidised and full of defects. Our 52 barriers with HSE06's edges are a mean of 0.6 eV (28%) off, counting three that we couldn't calculate as wholly wrong, and their changes between electrodes 0.47 eV (94%), with 71% of signs right. In GaN the Fermi level always came out too near the valence band, by up to 1.2 eV. In our own tests, HSE06 in the whole stack differed from its edges alone by a mean of 0.15 eV, and by up to 0.7 (25%). An electrode twice as thick moved two stacks' barriers by up to 0.07 eV (3%), and Quantum ESPRESSO matched VASP's PBEsol barriers to a mean of 0.01 eV (under 1%). Faces of nearly the same energy can have very different barriers, and the search can miss a lower one. Between HfO₂, Hf₀.₅Zr₀.₅O₂ and ZrO₂ on one electrode, beyond the usual shift between those films, 30% of the barriers differed by over 0.25 eV (14% of their mean), and the worst by 2.5 eV, which can reverse the change on switching. So such a difference may come from the face that was found, and not from the film or electrode."], "members": [{"member": "B-ended TiB₂(0001)", "note": "Its cell has 36 Å², with an electrode strained by up to 7%.", "HSE06's edges on r²SCAN+rVV10's line-up": 1.68}, {"member": "B-ended ZrB₂(0001)", "note": "Its cell has 36 Å², with an electrode strained by up to 2%.", "HSE06's edges on r²SCAN+rVV10's line-up": 2.04}, {"member": "C-ended TaC(111)", "note": "Its cell has 36 Å², with an electrode strained by up to 3%.", "HSE06's edges on r²SCAN+rVV10's line-up": 2.45}, {"member": "Co(0001)", "note": "Its cell has 36 Å², with an electrode strained by up to 2%. It has doubts on a distorted electrode.", "HSE06's edges on r²SCAN+rVV10's line-up": 2.32}, {"member": "Cr(111)", "note": "Its cell has 36 Å², with an electrode strained by up to 7%. It has doubts on a distorted electrode.", "HSE06's edges on r²SCAN+rVV10's line-up": 1.99}, {"member": "Cu(111)", "note": "Its cell has 36 Å², with an electrode strained by up to 4%.", "HSE06's edges on r²SCAN+rVV10's line-up": 2.46}, {"member": "Hf(0001)", "note": "Its cell has 36 Å², with an electrode strained by up to 1%. ", "HSE06's edges on r²SCAN+rVV10's line-up": 1.37}, {"member": "Mo(110)", "note": "Its cell has 72 Å², with an electrode strained by up to 6%.", "HSE06's edges on r²SCAN+rVV10's line-up": 1.78}, {"member": "N-ended TaN(111)", "note": "Its cell has 36 Å², with an electrode strained by up to 4%. It has doubts on a distorted electrode.", "HSE06's edges on r²SCAN+rVV10's line-up": 2.08}, {"member": "N-ended ZrN(111)", "note": "Its cell has 36 Å², with an electrode strained by up to 1%. The film is reconstructed at the face that the polarisation points away from, which can move a barrier by several tenths of an eV. It has doubts on a distorted electrode. ", "HSE06's edges on r²SCAN+rVV10's line-up": 3.28}, {"member": "Ni(111)", "note": "Its cell has 36 Å², with an electrode strained by up to 1%.", "HSE06's edges on r²SCAN+rVV10's line-up": 2.4}, {"member": "Si-ended CoSi₂(111)", "note": "Its cell has 36 Å², with an electrode strained by up to 1%. It has doubts on a distorted electrode.", "HSE06's edges on r²SCAN+rVV10's line-up": 1.77}, {"member": "Si-ended NiSi₂(111)", "note": "Its cell has 36 Å², with an electrode strained by up to 2%. It has doubts on the k-mesh.", "HSE06's edges on r²SCAN+rVV10's line-up": 2.51}, {"member": "Ta-ended TaC(111)", "note": "Its cell has 36 Å², with an electrode strained by up to 3%.", "HSE06's edges on r²SCAN+rVV10's line-up": 1.99}, {"member": "Ta-ended TaN(111)", "note": "Its cell has 36 Å², with an electrode strained by up to 4%. It has doubts on a distorted electrode.", "HSE06's edges on r²SCAN+rVV10's line-up": 1.78}, {"member": "Ti-ended TiB₂(0001)", "note": "Its cell has 36 Å², with an electrode strained by up to 7%.", "HSE06's edges on r²SCAN+rVV10's line-up": 1.52}, {"member": "V(110)", "note": "Its cell has 72 Å², with an electrode strained by up to 5%. ", "HSE06's edges on r²SCAN+rVV10's line-up": 1.47}, {"member": "W(110)", "note": "Its cell has 72 Å², with an electrode strained by up to 7%.", "HSE06's edges on r²SCAN+rVV10's line-up": 1.73}, {"member": "Zr(0001)", "note": "Its cell has 36 Å², with an electrode strained by up to 1%. ", "HSE06's edges on r²SCAN+rVV10's line-up": 1.16}, {"member": "Zr-ended ZrB₂(0001)", "note": "Its cell has 36 Å², with an electrode strained by up to 2%. ", "HSE06's edges on r²SCAN+rVV10's line-up": 0.33}, {"member": "Zr-ended ZrN(111)", "note": "Its cell has 36 Å², with an electrode strained by up to 1%. It has doubts on carriers that may spill into the film in r²SCAN+rVV10.", "HSE06's edges on r²SCAN+rVV10's line-up": 0.59}]}, {"quantity": "the electron barrier at the top electrode, with the polarisation pointing away from it, in eV", "methods_and_checks": ["Each is a shorted, periodic stack at 0 K, relaxed in r²SCAN+rVV10 in VASP from one domain, with interfaces that the learned potential PET-MAD proposed. The other methods are single points on that structure. The electrodes are strained onto the film, by amounts and in cells that can differ between members. An alloy is one ordered arrangement. A stack with an electrode of pure Fe, Co or Ni has collinear spin, and any other has no spin, even if it's magnetic. A barrier is the distance from the Fermi level to the film's band edge, extrapolated to its outermost cations along the straight line of the electrostatic potential at its middle's atoms, whose slope is the field. In a polar (001) fluorite that line is fitted with a tail from each face, which falls to 31% a plane, so its field is the one that the middle would have without the faces' distortions. These ideal interfaces miss our marks against measured ones, which are rough, oxidised and full of defects. Our 52 barriers with HSE06's edges are a mean of 0.6 eV (28%) off, counting three that we couldn't calculate as wholly wrong, and their changes between electrodes 0.47 eV (94%), with 71% of signs right. In GaN the Fermi level always came out too near the valence band, by up to 1.2 eV. In our own tests, HSE06 in the whole stack differed from its edges alone by a mean of 0.15 eV, and by up to 0.7 (25%). An electrode twice as thick moved two stacks' barriers by up to 0.07 eV (3%), and Quantum ESPRESSO matched VASP's PBEsol barriers to a mean of 0.01 eV (under 1%). Faces of nearly the same energy can have very different barriers, and the search can miss a lower one. Between HfO₂, Hf₀.₅Zr₀.₅O₂ and ZrO₂ on one electrode, beyond the usual shift between those films, 30% of the barriers differed by over 0.25 eV (14% of their mean), and the worst by 2.5 eV, which can reverse the change on switching. So such a difference may come from the face that was found, and not from the film or electrode."], "members": [{"member": "B-ended TiB₂(0001)", "note": "Its cell has 36 Å², with an electrode strained by up to 7%.", "r²SCAN+rVV10": 1.34, "PBEsol": 1.12, "LDA": 1.08, "RPBE": 1.23, "TASK": 1.65}, {"member": "B-ended ZrB₂(0001)", "note": "Its cell has 36 Å², with an electrode strained by up to 2%.", "r²SCAN+rVV10": 1.71, "PBEsol": 1.43, "LDA": 1.4, "RPBE": 1.55, "TASK": 2.06}, {"member": "C-ended TaC(111)", "note": "Its cell has 36 Å², with an electrode strained by up to 3%.", "r²SCAN+rVV10": 2.12, "PBEsol": 1.77, "LDA": 1.73, "RPBE": 1.9, "TASK": 2.53}, {"member": "Co(0001)", "note": "Its cell has 36 Å², with an electrode strained by up to 2%. It has doubts on a distorted electrode.", "r²SCAN+rVV10": 1.98, "PBEsol": 1.68, "LDA": 1.65, "RPBE": 1.77}, {"member": "Cr(111)", "note": "Its cell has 36 Å², with an electrode strained by up to 7%. It has doubts on a distorted electrode.", "r²SCAN+rVV10": 1.66, "PBEsol": 1.37, "LDA": 1.33, "RPBE": 1.47}, {"member": "Cu(111)", "note": "Its cell has 36 Å², with an electrode strained by up to 4%.", "r²SCAN+rVV10": 2.12, "PBEsol": 1.8, "LDA": 1.77, "RPBE": 1.9}, {"member": "Hf(0001)", "note": "Its cell has 36 Å², with an electrode strained by up to 1%. ", "r²SCAN+rVV10": 1.03, "PBEsol": 0.79, "LDA": 0.75, "RPBE": 0.9, "TASK": 1.32}, {"member": "Mo(110)", "note": "Its cell has 72 Å², with an electrode strained by up to 6%.", "r²SCAN+rVV10": 1.44, "PBEsol": 1.18, "LDA": 1.13, "RPBE": 1.28, "TASK": 1.75}, {"member": "N-ended TaN(111)", "note": "Its cell has 36 Å², with an electrode strained by up to 4%. It has doubts on a distorted electrode.", "r²SCAN+rVV10": 1.75, "PBEsol": 1.56, "LDA": 1.54, "RPBE": 1.63, "TASK": 2.01}, {"member": "N-ended ZrN(111)", "note": "Its cell has 36 Å², with an electrode strained by up to 1%. The film is reconstructed at the face that the polarisation points away from, which can move a barrier by several tenths of an eV. It has doubts on a distorted electrode. ", "r²SCAN+rVV10": 2.94, "PBEsol": 2.64, "LDA": 2.61, "RPBE": 2.74, "TASK": 3.3}, {"member": "Ni(111)", "note": "Its cell has 36 Å², with an electrode strained by up to 1%.", "r²SCAN+rVV10": 2.07, "PBEsol": 1.76, "LDA": 1.73, "RPBE": 1.85}, {"member": "Si-ended CoSi₂(111)", "note": "Its cell has 36 Å², with an electrode strained by up to 1%. It has doubts on a distorted electrode.", "r²SCAN+rVV10": 1.44, "PBEsol": 1.16, "LDA": 1.1, "RPBE": 1.27}, {"member": "Si-ended NiSi₂(111)", "note": "Its cell has 36 Å², with an electrode strained by up to 2%. It has doubts on the k-mesh.", "r²SCAN+rVV10": 2.18, "PBEsol": 1.82, "LDA": 1.76, "RPBE": 1.95}, {"member": "Ta-ended TaC(111)", "note": "Its cell has 36 Å², with an electrode strained by up to 3%.", "r²SCAN+rVV10": 1.65, "PBEsol": 1.39, "LDA": 1.34, "RPBE": 1.48, "TASK": 1.95}, {"member": "Ta-ended TaN(111)", "note": "Its cell has 36 Å², with an electrode strained by up to 4%. It has doubts on a distorted electrode.", "r²SCAN+rVV10": 1.45, "PBEsol": 1.22, "LDA": 1.17, "RPBE": 1.31, "TASK": 1.72}, {"member": "Ti-ended TiB₂(0001)", "note": "Its cell has 36 Å², with an electrode strained by up to 7%.", "r²SCAN+rVV10": 1.18, "LDA": 0.96, "RPBE": 1.08, "TASK": 1.42}, {"member": "V(110)", "note": "Its cell has 72 Å², with an electrode strained by up to 5%. ", "r²SCAN+rVV10": 1.14, "PBEsol": 0.93, "LDA": 0.88, "RPBE": 1.03}, {"member": "W(110)", "note": "Its cell has 72 Å², with an electrode strained by up to 7%.", "r²SCAN+rVV10": 1.4, "PBEsol": 1.13, "LDA": 1.09, "RPBE": 1.23, "TASK": 1.72}, {"member": "Zr(0001)", "note": "Its cell has 36 Å², with an electrode strained by up to 1%. ", "PBEsol": 0.64, "LDA": 0.6, "RPBE": 0.74, "TASK": 1.05}, {"member": "Zr-ended ZrB₂(0001)", "note": "Its cell has 36 Å², with an electrode strained by up to 2%. ", "r²SCAN+rVV10": 0.0, "PBEsol": -0.09, "LDA": -0.12, "RPBE": -0.02, "TASK": 0.14}, {"member": "Zr-ended ZrN(111)", "note": "Its cell has 36 Å², with an electrode strained by up to 1%. It has doubts on carriers that may spill into the film in r²SCAN+rVV10.", "r²SCAN+rVV10": 0.26, "PBEsol": 0.17, "LDA": 0.13, "RPBE": 0.23}]}, {"quantity": "the upward polarisation in the film's middle, as a share of the bulk's at the same strain, after relaxing from the upward state", "methods_and_checks": ["Each is a shorted, periodic stack at 0 K, relaxed in r²SCAN+rVV10 in VASP from one domain, with interfaces that the learned potential PET-MAD proposed. The other methods are single points on that structure. The electrodes are strained onto the film, by amounts and in cells that can differ between members. An alloy is one ordered arrangement. A stack with an electrode of pure Fe, Co or Ni has collinear spin, and any other has no spin, even if it's magnetic. The barriers' changes on switching also miss our mark. Eight are a mean of 0.7 eV (130%) from measured ones, which is worse than guessing no change. SrRuO₃'s screening length on BaTiO₃ is 2.1 and 3.4 times two measured ones. An electrode twice as thick moved two stacks' changes by 0.05 eV (14 and 10%). Faces of nearly the same energy can have very different barriers, and the search can miss a lower one. Between HfO₂, Hf₀.₅Zr₀.₅O₂ and ZrO₂ on one electrode, beyond the usual shift between those films, 30% of the barriers differed by over 0.25 eV (14% of their mean), and the worst by 2.5 eV, which can reverse the change on switching. So such a difference may come from the face that was found, and not from the film or electrode."], "members": [{"member": "B-ended TiB₂(0001)", "note": "Its cell has 36 Å², with an electrode strained by up to 7%.", "r²SCAN+rVV10": 1.05}, {"member": "B-ended ZrB₂(0001)", "note": "Its cell has 36 Å², with an electrode strained by up to 2%.", "r²SCAN+rVV10": 1.04}, {"member": "C-ended TaC(111)", "note": "Its cell has 36 Å², with an electrode strained by up to 3%.", "r²SCAN+rVV10": 1.03}, {"member": "Co(0001)", "note": "Its cell has 36 Å², with an electrode strained by up to 2%. It has doubts on a distorted electrode.", "r²SCAN+rVV10": 1.01}, {"member": "Cr(111)", "note": "Its cell has 36 Å², with an electrode strained by up to 7%. It has doubts on a distorted electrode.", "r²SCAN+rVV10": 0.99}, {"member": "Cu(111)", "note": "Its cell has 36 Å², with an electrode strained by up to 4%."}, {"member": "Hf(0001)", "note": "Its cell has 36 Å², with an electrode strained by up to 1%. ", "r²SCAN+rVV10": 1.02}, {"member": "Mo(110)", "note": "Its cell has 72 Å², with an electrode strained by up to 6%.", "r²SCAN+rVV10": 1.03}, {"member": "N-ended TaN(111)", "note": "Its cell has 36 Å², with an electrode strained by up to 4%. It has doubts on a distorted electrode.", "r²SCAN+rVV10": 1.02}, {"member": "N-ended ZrN(111)", "note": "Its cell has 36 Å², with an electrode strained by up to 1%. The film is reconstructed at the face that the polarisation points away from, which can move a barrier by several tenths of an eV. It has doubts on a distorted electrode. ", "r²SCAN+rVV10": 0.97}, {"member": "Ni(111)", "note": "Its cell has 36 Å², with an electrode strained by up to 1%.", "r²SCAN+rVV10": 1.01}, {"member": "Si-ended CoSi₂(111)", "note": "Its cell has 36 Å², with an electrode strained by up to 1%. It has doubts on a distorted electrode.", "r²SCAN+rVV10": 1.01}, {"member": "Si-ended NiSi₂(111)", "note": "Its cell has 36 Å², with an electrode strained by up to 2%. It has doubts on the k-mesh.", "r²SCAN+rVV10": 0.99}, {"member": "Ta-ended TaC(111)", "note": "Its cell has 36 Å², with an electrode strained by up to 3%.", "r²SCAN+rVV10": 0.96}, {"member": "Ta-ended TaN(111)", "note": "Its cell has 36 Å², with an electrode strained by up to 4%. It has doubts on a distorted electrode."}, {"member": "Ti-ended TiB₂(0001)", "note": "Its cell has 36 Å², with an electrode strained by up to 7%.", "r²SCAN+rVV10": 1.02}, {"member": "V(110)", "note": "Its cell has 72 Å², with an electrode strained by up to 5%. ", "r²SCAN+rVV10": 1.02}, {"member": "W(110)", "note": "Its cell has 72 Å², with an electrode strained by up to 7%.", "r²SCAN+rVV10": 1.03}, {"member": "Zr(0001)", "note": "Its cell has 36 Å², with an electrode strained by up to 1%. ", "r²SCAN+rVV10": 1.03}, {"member": "Zr-ended ZrB₂(0001)", "note": "Its cell has 36 Å², with an electrode strained by up to 2%. ", "r²SCAN+rVV10": 1.06}, {"member": "Zr-ended ZrN(111)", "note": "Its cell has 36 Å², with an electrode strained by up to 1%. It has doubts on carriers that may spill into the film in r²SCAN+rVV10.", "r²SCAN+rVV10": 1.04}]}, {"quantity": "the top electrode's electron barrier with the polarisation pointing away from it, less that with it pointing towards it, in eV", "methods_and_checks": ["Each is a shorted, periodic stack at 0 K, relaxed in r²SCAN+rVV10 in VASP from one domain, with interfaces that the learned potential PET-MAD proposed. The other methods are single points on that structure. The electrodes are strained onto the film, by amounts and in cells that can differ between members. An alloy is one ordered arrangement. A stack with an electrode of pure Fe, Co or Ni has collinear spin, and any other has no spin, even if it's magnetic. A barrier is the distance from the Fermi level to the film's band edge, extrapolated to its outermost cations along the straight line of the electrostatic potential at its middle's atoms, whose slope is the field. In a polar (001) fluorite that line is fitted with a tail from each face, which falls to 31% a plane, so its field is the one that the middle would have without the faces' distortions. A cubic electrode on a perovskite starts from one registry in both polarities, and otherwise each polarity has its own lowest interfaces. A change in their bonding can outweigh the imperfect screening, and reverse the sign. The barriers' changes on switching also miss our mark. Eight are a mean of 0.7 eV (130%) from measured ones, which is worse than guessing no change. SrRuO₃'s screening length on BaTiO₃ is 2.1 and 3.4 times two measured ones. An electrode twice as thick moved two stacks' changes by 0.05 eV (14 and 10%). Faces of nearly the same energy can have very different barriers, and the search can miss a lower one. Between HfO₂, Hf₀.₅Zr₀.₅O₂ and ZrO₂ on one electrode, beyond the usual shift between those films, 30% of the barriers differed by over 0.25 eV (14% of their mean), and the worst by 2.5 eV, which can reverse the change on switching. So such a difference may come from the face that was found, and not from the film or electrode."], "members": [{"member": "B-ended TiB₂(0001)", "note": "Its cell has 36 Å², with an electrode strained by up to 7%.", "r²SCAN+rVV10": -1.32, "PBEsol": -1.23, "LDA": -1.2, "RPBE": -1.24, "TASK": -1.44}, {"member": "B-ended ZrB₂(0001)", "note": "Its cell has 36 Å², with an electrode strained by up to 2%.", "r²SCAN+rVV10": -1.18, "PBEsol": -1.11, "LDA": -1.08, "RPBE": -1.12, "TASK": -1.28}, {"member": "C-ended TaC(111)", "note": "Its cell has 36 Å², with an electrode strained by up to 3%.", "r²SCAN+rVV10": -0.76, "PBEsol": -0.7, "LDA": -0.67, "RPBE": -0.7, "TASK": -0.84}, {"member": "Co(0001)", "note": "Its cell has 36 Å², with an electrode strained by up to 2%. It has doubts on a distorted electrode.", "r²SCAN+rVV10": -0.34, "PBEsol": -0.27, "LDA": -0.25, "RPBE": -0.28}, {"member": "Cr(111)", "note": "Its cell has 36 Å², with an electrode strained by up to 7%. It has doubts on a distorted electrode.", "r²SCAN+rVV10": -0.07, "PBEsol": -0.05, "LDA": -0.03, "RPBE": -0.06}, {"member": "Cu(111)", "note": "Its cell has 36 Å², with an electrode strained by up to 4%.", "r²SCAN+rVV10": -0.08, "PBEsol": -0.06, "LDA": -0.02, "RPBE": -0.07}, {"member": "Hf(0001)", "note": "Its cell has 36 Å², with an electrode strained by up to 1%. ", "r²SCAN+rVV10": -0.8, "PBEsol": -0.71, "LDA": -0.69, "RPBE": -0.73, "TASK": -0.87}, {"member": "Mo(110)", "note": "Its cell has 72 Å², with an electrode strained by up to 6%.", "r²SCAN+rVV10": -0.81, "PBEsol": -0.74, "LDA": -0.72, "RPBE": -0.75, "TASK": -0.87}, {"member": "N-ended TaN(111)", "note": "Its cell has 36 Å², with an electrode strained by up to 4%. It has doubts on a distorted electrode."}, {"member": "N-ended ZrN(111)", "note": "Its cell has 36 Å², with an electrode strained by up to 1%. The film is reconstructed at the face that the polarisation points away from, which can move a barrier by several tenths of an eV. It has doubts on a distorted electrode. ", "PBEsol": 0.5, "LDA": 0.5, "RPBE": 0.52, "TASK": 0.6}, {"member": "Ni(111)", "note": "Its cell has 36 Å², with an electrode strained by up to 1%.", "r²SCAN+rVV10": -0.28, "PBEsol": -0.28, "LDA": -0.26, "RPBE": -0.29}, {"member": "Si-ended CoSi₂(111)", "note": "Its cell has 36 Å², with an electrode strained by up to 1%. It has doubts on a distorted electrode.", "r²SCAN+rVV10": -0.48, "PBEsol": -0.42, "LDA": -0.41, "RPBE": -0.45}, {"member": "Si-ended NiSi₂(111)", "note": "Its cell has 36 Å², with an electrode strained by up to 2%. It has doubts on the k-mesh.", "r²SCAN+rVV10": 0.08, "PBEsol": 0.1, "LDA": 0.12, "RPBE": 0.08}, {"member": "Ta-ended TaC(111)", "note": "Its cell has 36 Å², with an electrode strained by up to 3%."}, {"member": "Ta-ended TaN(111)", "note": "Its cell has 36 Å², with an electrode strained by up to 4%. It has doubts on a distorted electrode.", "r²SCAN+rVV10": -0.25, "PBEsol": -0.2, "LDA": -0.2, "RPBE": -0.22, "TASK": -0.3}, {"member": "Ti-ended TiB₂(0001)", "note": "Its cell has 36 Å², with an electrode strained by up to 7%.", "LDA": -0.36, "RPBE": -0.41, "TASK": -0.55}, {"member": "V(110)", "note": "Its cell has 72 Å², with an electrode strained by up to 5%. ", "r²SCAN+rVV10": -0.6, "PBEsol": -0.51, "LDA": -0.5, "RPBE": -0.54}, {"member": "W(110)", "note": "Its cell has 72 Å², with an electrode strained by up to 7%.", "r²SCAN+rVV10": -0.9, "LDA": -0.81, "RPBE": -0.86, "TASK": -0.96}, {"member": "Zr(0001)", "note": "Its cell has 36 Å², with an electrode strained by up to 1%. ", "r²SCAN+rVV10": -0.95, "LDA": -0.8, "RPBE": -0.84, "TASK": -1.06}, {"member": "Zr-ended ZrB₂(0001)", "note": "Its cell has 36 Å², with an electrode strained by up to 2%. ", "r²SCAN+rVV10": -1.99, "PBEsol": -1.76, "LDA": -1.73, "RPBE": -1.81, "TASK": -2.2}, {"member": "Zr-ended ZrN(111)", "note": "Its cell has 36 Å², with an electrode strained by up to 1%. It has doubts on carriers that may spill into the film in r²SCAN+rVV10.", "r²SCAN+rVV10": -1.21, "PBEsol": -1.04, "LDA": -1.03, "RPBE": -1.09, "TASK": -1.39}]}, {"quantity": "the top electrode's effective screening length, in Å", "methods_and_checks": ["Each is a shorted, periodic stack at 0 K, relaxed in r²SCAN+rVV10 in VASP from one domain, with interfaces that the learned potential PET-MAD proposed. The other methods are single points on that structure. The electrodes are strained onto the film, by amounts and in cells that can differ between members. An alloy is one ordered arrangement. A stack with an electrode of pure Fe, Co or Ni has collinear spin, and any other has no spin, even if it's magnetic. A barrier is the distance from the Fermi level to the film's band edge, extrapolated to its outermost cations along the straight line of the electrostatic potential at its middle's atoms, whose slope is the field. In a polar (001) fluorite that line is fitted with a tail from each face, which falls to 31% a plane, so its field is the one that the middle would have without the faces' distortions. The effective screening length is ε₀ times the barrier's change on switching, over the displacement field's. A cubic electrode on a perovskite starts from one registry in both polarities, and otherwise each polarity has its own lowest interfaces. A change in their bonding can outweigh the imperfect screening, and reverse the sign. The barriers' changes on switching also miss our mark. Eight are a mean of 0.7 eV (130%) from measured ones, which is worse than guessing no change. SrRuO₃'s screening length on BaTiO₃ is 2.1 and 3.4 times two measured ones. An electrode twice as thick moved two stacks' changes by 0.05 eV (14 and 10%). Faces of nearly the same energy can have very different barriers, and the search can miss a lower one. Between HfO₂, Hf₀.₅Zr₀.₅O₂ and ZrO₂ on one electrode, beyond the usual shift between those films, 30% of the barriers differed by over 0.25 eV (14% of their mean), and the worst by 2.5 eV, which can reverse the change on switching. So such a difference may come from the face that was found, and not from the film or electrode."], "members": [{"member": "B-ended TiB₂(0001)", "note": "Its cell has 36 Å², with an electrode strained by up to 7%.", "r²SCAN+rVV10": -0.046}, {"member": "B-ended ZrB₂(0001)", "note": "Its cell has 36 Å², with an electrode strained by up to 2%.", "r²SCAN+rVV10": -0.042}, {"member": "C-ended TaC(111)", "note": "Its cell has 36 Å², with an electrode strained by up to 3%.", "r²SCAN+rVV10": -0.027}, {"member": "Co(0001)", "note": "Its cell has 36 Å², with an electrode strained by up to 2%. It has doubts on a distorted electrode.", "r²SCAN+rVV10": -0.013}, {"member": "Cr(111)", "note": "Its cell has 36 Å², with an electrode strained by up to 7%. It has doubts on a distorted electrode.", "r²SCAN+rVV10": -0.003}, {"member": "Cu(111)", "note": "Its cell has 36 Å², with an electrode strained by up to 4%.", "r²SCAN+rVV10": -0.003}, {"member": "Hf(0001)", "note": "Its cell has 36 Å², with an electrode strained by up to 1%. ", "r²SCAN+rVV10": -0.029}, {"member": "Mo(110)", "note": "Its cell has 72 Å², with an electrode strained by up to 6%.", "r²SCAN+rVV10": -0.029}, {"member": "N-ended TaN(111)", "note": "Its cell has 36 Å², with an electrode strained by up to 4%. It has doubts on a distorted electrode."}, {"member": "N-ended ZrN(111)", "note": "Its cell has 36 Å², with an electrode strained by up to 1%. The film is reconstructed at the face that the polarisation points away from, which can move a barrier by several tenths of an eV. It has doubts on a distorted electrode. ", "r²SCAN+rVV10": 0.023}, {"member": "Ni(111)", "note": "Its cell has 36 Å², with an electrode strained by up to 1%.", "r²SCAN+rVV10": -0.011}, {"member": "Si-ended CoSi₂(111)", "note": "Its cell has 36 Å², with an electrode strained by up to 1%. It has doubts on a distorted electrode.", "r²SCAN+rVV10": -0.018}, {"member": "Si-ended NiSi₂(111)", "note": "Its cell has 36 Å², with an electrode strained by up to 2%. It has doubts on the k-mesh.", "r²SCAN+rVV10": 0.003}, {"member": "Ta-ended TaC(111)", "note": "Its cell has 36 Å², with an electrode strained by up to 3%."}, {"member": "Ta-ended TaN(111)", "note": "Its cell has 36 Å², with an electrode strained by up to 4%. It has doubts on a distorted electrode.", "r²SCAN+rVV10": -0.009}, {"member": "Ti-ended TiB₂(0001)", "note": "Its cell has 36 Å², with an electrode strained by up to 7%."}, {"member": "V(110)", "note": "Its cell has 72 Å², with an electrode strained by up to 5%. ", "r²SCAN+rVV10": -0.022}, {"member": "W(110)", "note": "Its cell has 72 Å², with an electrode strained by up to 7%.", "r²SCAN+rVV10": -0.032}, {"member": "Zr(0001)", "note": "Its cell has 36 Å², with an electrode strained by up to 1%. ", "r²SCAN+rVV10": -0.034}, {"member": "Zr-ended ZrB₂(0001)", "note": "Its cell has 36 Å², with an electrode strained by up to 2%. ", "r²SCAN+rVV10": -0.068}, {"member": "Zr-ended ZrN(111)", "note": "Its cell has 36 Å², with an electrode strained by up to 1%. It has doubts on carriers that may spill into the film in r²SCAN+rVV10.", "r²SCAN+rVV10": -0.043}]}, {"quantity": "the field along the polarisation, in MV/cm", "methods_and_checks": ["Each is a shorted, periodic stack at 0 K, relaxed in r²SCAN+rVV10 in VASP from one domain, with interfaces that the learned potential PET-MAD proposed. The other methods are single points on that structure. The electrodes are strained onto the film, by amounts and in cells that can differ between members. An alloy is one ordered arrangement. A stack with an electrode of pure Fe, Co or Ni has collinear spin, and any other has no spin, even if it's magnetic. A barrier is the distance from the Fermi level to the film's band edge, extrapolated to its outermost cations along the straight line of the electrostatic potential at its middle's atoms, whose slope is the field. In a polar (001) fluorite that line is fitted with a tail from each face, which falls to 31% a plane, so its field is the one that the middle would have without the faces' distortions. A cubic electrode on a perovskite starts from one registry in both polarities, and otherwise each polarity has its own lowest interfaces. A change in their bonding can outweigh the imperfect screening, and reverse the sign. The barriers' changes on switching also miss our mark. Eight are a mean of 0.7 eV (130%) from measured ones, which is worse than guessing no change. SrRuO₃'s screening length on BaTiO₃ is 2.1 and 3.4 times two measured ones. An electrode twice as thick moved two stacks' changes by 0.05 eV (14 and 10%). Faces of nearly the same energy can have very different barriers, and the search can miss a lower one. Between HfO₂, Hf₀.₅Zr₀.₅O₂ and ZrO₂ on one electrode, beyond the usual shift between those films, 30% of the barriers differed by over 0.25 eV (14% of their mean), and the worst by 2.5 eV, which can reverse the change on switching. So such a difference may come from the face that was found, and not from the film or electrode."], "members": [{"member": "B-ended TiB₂(0001)", "note": "Its cell has 36 Å², with an electrode strained by up to 7%.", "r²SCAN+rVV10": 7.48, "PBEsol": 6.96, "LDA": 6.78, "RPBE": 7.04, "TASK": 8.14}, {"member": "B-ended ZrB₂(0001)", "note": "Its cell has 36 Å², with an electrode strained by up to 2%.", "r²SCAN+rVV10": 6.72, "PBEsol": 6.31, "LDA": 6.13, "RPBE": 6.37, "TASK": 7.28}, {"member": "C-ended TaC(111)", "note": "Its cell has 36 Å², with an electrode strained by up to 3%.", "r²SCAN+rVV10": 4.28, "PBEsol": 3.95, "LDA": 3.8, "RPBE": 3.98, "TASK": 4.78}, {"member": "Co(0001)", "note": "Its cell has 36 Å², with an electrode strained by up to 2%. It has doubts on a distorted electrode.", "r²SCAN+rVV10": 1.96, "PBEsol": 1.53, "LDA": 1.42, "RPBE": 1.62}, {"member": "Cr(111)", "note": "Its cell has 36 Å², with an electrode strained by up to 7%. It has doubts on a distorted electrode.", "r²SCAN+rVV10": 0.4, "PBEsol": 0.28, "LDA": 0.19, "RPBE": 0.32}, {"member": "Cu(111)", "note": "Its cell has 36 Å², with an electrode strained by up to 4%.", "r²SCAN+rVV10": 0.43, "PBEsol": 0.32, "LDA": 0.12, "RPBE": 0.4}, {"member": "Hf(0001)", "note": "Its cell has 36 Å², with an electrode strained by up to 1%. ", "r²SCAN+rVV10": 4.57, "PBEsol": 4.07, "LDA": 3.92, "RPBE": 4.17, "TASK": 4.97}, {"member": "Mo(110)", "note": "Its cell has 72 Å², with an electrode strained by up to 6%.", "r²SCAN+rVV10": 4.59, "PBEsol": 4.21, "LDA": 4.07, "RPBE": 4.28, "TASK": 4.91}, {"member": "N-ended TaN(111)", "note": "Its cell has 36 Å², with an electrode strained by up to 4%. It has doubts on a distorted electrode."}, {"member": "N-ended ZrN(111)", "note": "Its cell has 36 Å², with an electrode strained by up to 1%. The film is reconstructed at the face that the polarisation points away from, which can move a barrier by several tenths of an eV. It has doubts on a distorted electrode. ", "r²SCAN+rVV10": -3.21, "PBEsol": -2.8, "LDA": -2.83, "RPBE": -2.95, "TASK": -3.4}, {"member": "Ni(111)", "note": "Its cell has 36 Å², with an electrode strained by up to 1%.", "r²SCAN+rVV10": 1.61, "PBEsol": 1.6, "LDA": 1.46, "RPBE": 1.66}, {"member": "Si-ended CoSi₂(111)", "note": "Its cell has 36 Å², with an electrode strained by up to 1%. It has doubts on a distorted electrode.", "r²SCAN+rVV10": 2.74, "PBEsol": 2.39, "LDA": 2.31, "RPBE": 2.59}, {"member": "Si-ended NiSi₂(111)", "note": "Its cell has 36 Å², with an electrode strained by up to 2%. It has doubts on the k-mesh.", "r²SCAN+rVV10": -0.43, "LDA": -0.67, "RPBE": -0.48}, {"member": "Ta-ended TaC(111)", "note": "Its cell has 36 Å², with an electrode strained by up to 3%."}, {"member": "Ta-ended TaN(111)", "note": "Its cell has 36 Å², with an electrode strained by up to 4%. It has doubts on a distorted electrode.", "r²SCAN+rVV10": 1.41, "PBEsol": 1.14, "LDA": 1.13, "RPBE": 1.26, "TASK": 1.7}, {"member": "Ti-ended TiB₂(0001)", "note": "Its cell has 36 Å², with an electrode strained by up to 7%.", "r²SCAN+rVV10": 2.68, "PBEsol": 2.18, "LDA": 2.03, "RPBE": 2.32, "TASK": 3.13}, {"member": "V(110)", "note": "Its cell has 72 Å², with an electrode strained by up to 5%. ", "r²SCAN+rVV10": 3.41, "PBEsol": 2.9, "LDA": 2.83, "RPBE": 3.05}, {"member": "W(110)", "note": "Its cell has 72 Å², with an electrode strained by up to 7%.", "r²SCAN+rVV10": 5.13, "PBEsol": 4.73, "LDA": 4.6, "RPBE": 4.87, "TASK": 5.43}, {"member": "Zr(0001)", "note": "Its cell has 36 Å², with an electrode strained by up to 1%. ", "r²SCAN+rVV10": 5.38, "PBEsol": 4.7, "LDA": 4.57, "RPBE": 4.78, "TASK": 6.01}, {"member": "Zr-ended ZrB₂(0001)", "note": "Its cell has 36 Å², with an electrode strained by up to 2%. ", "r²SCAN+rVV10": 11.28, "PBEsol": 10.0, "LDA": 9.81, "RPBE": 10.28, "TASK": 12.46}, {"member": "Zr-ended ZrN(111)", "note": "Its cell has 36 Å², with an electrode strained by up to 1%. It has doubts on carriers that may spill into the film in r²SCAN+rVV10.", "r²SCAN+rVV10": 6.89, "PBEsol": 5.93, "LDA": 5.87, "RPBE": 6.2, "TASK": 7.9}]}]}